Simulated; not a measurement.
{"formula": "Y3IrPd2Sn3", "space_group": "P-62m", "property": "Mössbauer parameters", "of": {"nucleus": "193Ir"}, "method": {"name": "r²SCAN", "program": "dft", "known_error": "These runs use's own PAW data, which differ from the ground state's."}, "notes": ["Spin–orbit coupling is left out, which can move the gradients at and beside Ir and Sn. In our tests it moved some heavy elements' by next to nothing, and Bi's in Bi₂Se₃ by over half."], "values": {"sites": {"Ir": {"isomer_shift_mm_per_s": 0.15, "quadrupole_splitting_mm_per_s": 0.86, "Vzz_1e21_V_per_m2": 5.55, "asymmetry": 0, "Vzz_axis": "along c"}}}, "structure": {"cell": {"a": 7.485, "c": 3.997}, "sites": [["Y", "3f", 0.4019, 0, 0], ["Ir", "1a", 0, 0, 0], ["Pd", "2d", "1/3", "2/3", 0.5], ["Sn", "3g", 0.7441, 0, 0.5]], "relaxed_in": "r²SCAN", "starting_structure": "a calculated one from the Open Quantum Materials Database"}, "ground_state": {"method": "r²SCAN", "program": "dft", "energy_above_hull_meV_per_atom": 0, "magnetic_order": "none"}, "notes_on_the_results": {"notes": ["The parameters are for atoms at rest. Velocities are for the γ ray of 73 keV. The splitting has the sign of eQVzz, for the ground level's tabulated quadrupole moment Q of +751 mb (Stone, IAEA, INDC(NDS)-0833, 2021).", "By Löwdin's projections in the DFT code, Ir's d orbitals hold 8.14 electrons, and dxy + dx²−y² − (dxz + dyz)/2 − dz² is +0.12, with z along the axis of Vzz. These counts move charge from anions to cations, so they compare only between sites with like neighbours, and to about 0.03 electron. A positive imbalance makes Vzz more positive, but uneven p orbitals, which aren't counted, often outweigh it.", "The isomer shift is against Ir metal, from the density at the nucleus by a straight line that is fitted to the measured shifts of 7 sites. So few sites make the known error itself unsure, and five of them are complex ions, which we calculated in salts of our own choice."]}, "run_times": {"this_property": ["r²SCAN single point with electric field gradients (9 atoms, 2,541 k-points): 3.1 min on 4 vCPUs (Intel Xeon).", "r²SCAN single point with electric field gradients on a coarser k-mesh as a check (9 atoms, 1,296 k-points): 58 s on 4 vCPUs (Intel Xeon).", "r²SCAN single point (9 atoms, 637 k-points): 31 s on 4 vCPUs (AMD EPYC).", "Together these used 18 vCPU-minutes."]}}